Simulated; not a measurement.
{"formula": "CuAl2S4", "space_group": "I-42m", "property": "orbital make-up of the electronic states", "method": {"name": "r²SCAN, with Löwdin's projections of the states", "program": "our DFT code", "known_error": "In our tests on 61 crystals, our DFT code and VASP agreed within 0.05 eV on a centre and 1 point on a share nine times in ten, but another choice of orbitals often changes a share by 10 to 60% of itself, and typically moves a centre by 0.1 eV, or by 0.3 for an early metal's d and 0.7 for a metal's p."}, "notes": ["Our DFT code projects the states on free atoms' orbitals, made orthogonal by Löwdin's method, and our own script averages over energy, so counts and shares are approximate.", "A shell's centre is the mean energy of the middle 80% of its filled states, over all its element's atoms, and its marks are the means around their 10% and 90% points. Its count includes its share of the bonds, so a formally empty shell has one too.", "Energies are from the Fermi level, and states are counted down to −12 eV, or −17 for Al 3p and S 3p. A shell may have gaps between its marks, so its centre is a mean and needn't be a level. Weight in a distant band can pull a mark far out, and the centre too.", "Densities of states are of both spins, and are converged to about 5%, except beside narrow peaks and in dips. Those at the Fermi level are averaged over about 0.1 eV, so beside a steep edge they take in its tail.", "The rest of the states lies in shells that aren't named, such as most elements' outer s, or in no orbital, as between the atoms. Most metals' empty p shells aren't projected on, so their neighbours' counts and shares take in part of that weight.", "The remaining notes are on the crystal's structure and ground state.", "r²SCAN can give a metal moments that are too large, or that the real one lacks, and can choose the wrong order."], "caution": "The crystal's structure or ground state is in some doubt; see the notes after the results.", "values": {"filled_shells": {"Cu 3d": {"electrons_per_atom": 9.5, "centre_eV": -2.11, "lower_mark_eV": -3.7, "upper_mark_eV": -0.6}, "Al 3p": {"electrons_per_atom": 1.6, "centre_eV": null, "lower_mark_eV": null, "upper_mark_eV": -1.9}, "S 3p": {"electrons_per_atom": 4.7, "centre_eV": -2.88, "lower_mark_eV": -5.3, "upper_mark_eV": -0.7}}, "states_at_the_fermi_level_per_eV_per_atom": 0.43, "mean_states_per_eV_per_atom_in_ranges_from_the_fermi_level": {"−1.5 to 0 eV": 0.74, "−0.3 to 0 eV": 0.62, "0 to 0.3 eV": 0.38, "0 to 1.5 eV": 0.095}, "shares_at_the_fermi_level_percent": {"S 3p": 62, "Cu 3d": 33, "Al 3p": 2, "the rest": 3}, "states_at_the_fermi_level_per_eV_per_atom_of_its_element": {"Cu 3d": 1.01, "Al 3p": 0.03, "S 3p": 0.46}}, "structure": {"cell": {"a": 5.079, "c": 11}, "sites": [["Cu", "2a", 0, 0, 0], ["Al", "4d", 0, 0.5, 0.25], ["S", "8i", 0.2448, 0.2448, 0.3749]], "relaxed_in": "r²SCAN", "starting_structure": "a calculated one from the Alexandria database"}, "ground_state": {"method": "r²SCAN", "program": "our DFT code", "energy_above_hull_meV_per_atom": 75, "magnetic_order": "ferromagnetic", "kind_of_order_is_decided_in_this_method": false}, "notes_on_the_results": {"notes": ["Part of Al 3p lies far down, among the s bands, which pull its lower mark down to −13.0 eV, and can pull its centre too, which comes out at −6.66 eV, so neither is given as a value.", "Within 1.5 eV of the Fermi level the density of states, per eV and atom and averaged over about 0.1 eV, is highest (1.30) at −1.40 eV. Within 1.5 eV of the Fermi level it is lowest (0.000) at the upper end of that range.", "The remaining notes are on the crystal's structure and ground state.", "Another structure of this formula, one from OQMD in space group Fd-3m, lies 28 meV per atom below the crystal.", "The magnetic order is undecided, since the lowest states are too close to rank with confidence."]}, "run_times": {"this_property": ["Our DFT code, r²SCAN single point with density of states (7 atoms, 8×8×8 k-mesh, 14×14×14 k-mesh for the density of states, spin-polarised): 28 s on 16 vCPUs (AMD EPYC)."]}}